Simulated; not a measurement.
{"formula": "Ta4ZnAlC2", "space_group": "P-6m2", "property": "orbital make-up of the electronic states", "method": {"name": "r²SCAN, with Löwdin's projections of the states", "program": "our DFT code", "known_error": "In our tests on 61 crystals, our DFT code and VASP agreed within 0.05 eV on a centre and 1 point on a share nine times in ten, but another choice of orbitals often changes a share by 10 to 60% of itself, and typically moves a centre by 0.1 eV, or by 0.3 for an early metal's d and 0.7 for a metal's p."}, "notes": ["Our DFT code projects the states on free atoms' orbitals, made orthogonal by Löwdin's method, and our own script averages over energy, so counts and shares are approximate.", "A shell's centre is the mean energy of the middle 80% of its filled states, over all its element's atoms, and its marks are the means around their 10% and 90% points. Its count includes its share of the bonds, so a formally empty shell has one too.", "In our tests against measurement (in arXiv:1505.05245 and arXiv:2007.11150), r²SCAN put the d states of Zn and Cd 1.6 to 3.2 eV too high.", "Energies are from the Fermi level, and states are counted down to −17 eV. A shell may have gaps between its marks, so its centre is a mean and needn't be a level. Weight in a distant band can pull a mark far out, and the centre too.", "Densities of states are of both spins, and are converged to about 5%, except beside narrow peaks and in dips. Those at the Fermi level are averaged over about 0.1 eV, so beside a steep edge they take in its tail.", "The rest of the states lies in shells that aren't named, such as most elements' outer s, or in no orbital, as between the atoms. Most metals' empty p shells aren't projected on, so their neighbours' counts and shares take in part of that weight.", "These states are calculated without spin–orbit coupling, which would split Ta 5d."], "values": {"filled_shells": {"Ta 5d": {"electrons_per_atom": 4.0, "centre_eV": -3.51, "lower_mark_eV": -8.4, "upper_mark_eV": -0.8}, "Zn 3d": {"electrons_per_atom": 9.9, "centre_eV": -7.0, "lower_mark_eV": -7.3, "upper_mark_eV": -6.7}, "Al 3p": {"electrons_per_atom": 2.3, "centre_eV": -3.61, "lower_mark_eV": -7.5, "upper_mark_eV": -1.7}, "C 2p": {"electrons_per_atom": 3.3, "centre_eV": -5.33, "lower_mark_eV": -7.2, "upper_mark_eV": -3.4}}, "states_at_the_fermi_level_per_eV_per_atom": 0.37, "mean_states_per_eV_per_atom_in_ranges_from_the_fermi_level": {"−1.5 to 0 eV": 0.36, "−0.3 to 0 eV": 0.32, "0 to 0.3 eV": 0.48, "0 to 1.5 eV": 0.45}, "shares_at_the_fermi_level_percent": {"Ta 5d": 83, "C 2p": 5, "Al 3p": 4, "Zn 3d": 1, "the rest": 7}, "states_at_the_fermi_level_per_eV_per_atom_of_its_element": {"Ta 5d": 0.62, "Zn 3d": 0.028, "Al 3p": 0.12, "C 2p": 0.067}}, "structure": {"cell": {"a": 3.095, "c": 13.777}, "sites": [["Ta", "2g", 0, 0, 0.338], ["Ta", "2h", "1/3", "2/3", 0.1593], ["Zn", "1a", 0, 0, 0], ["Al", "1d", "1/3", "2/3", 0.5], ["C", "2i", "2/3", "1/3", 0.2472]], "relaxed_in": "r²SCAN", "starting_structure": "a calculated one from the Open Quantum Materials Database"}, "ground_state": {"method": "r²SCAN", "program": "our DFT code", "energy_above_hull_meV_per_atom": 62, "magnetic_order": "none"}, "notes_on_the_results": {"notes": ["Within 1.5 eV of the Fermi level the density of states, per eV and atom and averaged over about 0.1 eV, is highest (0.79) at the upper end of that range. Within 1.5 eV of the Fermi level it is lowest (0.20) at −0.85 eV."]}, "run_times": {"this_property": ["Our DFT code, r²SCAN single point with density of states (8 atoms, 507 k-points, 2,880-point k-mesh for the density of states): 37 s on 4 vCPUs (AMD EPYC)."]}}